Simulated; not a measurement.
{"formula": "ZrSe2", "space_group": "P-6m2", "property": "effective masses", "method": {"name": "r²SCAN+rVV10 without spin–orbit coupling or phonons, as the bare bands' conductivity masses, averaged over each edge's carriers at 300 K", "program": "The DFT code and BoltzTraP2 26.3.1"}, "notes": ["A carrier's mass is the harmonic mean over directions.", "The distance to the next band is the least at one k-point, among the states within 0.1 eV of the edge.", "Values are capped at 50 mₑ. A heavier mass is only rough, and the interpolation's noise can make it far too light.", "Coordinates of k are in the reciprocal axes of the conventional cell."], "caution": "Some of these results are doubtful; see the notes after them.", "structure": {"cell": {"a": 3.738, "c": 25.661}, "sites": [["Zr", "1a", 0, 0, 0], ["Zr", "1d", "1/3", "2/3", 0.5], ["Zr", "2i", "2/3", "1/3", 0.2518], ["Se", "2g", 0, 0, 0.1898], ["Se", "2g", 0, 0, 0.4352], ["Se", "2h", "1/3", "2/3", 0.3138], ["Se", "2i", "2/3", "1/3", 0.0648]], "relaxed_in": "r²SCAN+rVV10", "starting_structure": "a calculated one from the Open Quantum Materials Database"}, "values": {"electron_mass_mₑ": 2.3, "electron_masses_by_direction_mₑ": {"in the ab plane": 1.6, "along c": "over 50"}, "electron_density_of_states_mass_mₑ": 6.5, "effective_density_of_conduction_states_at_300_K_per_cm3": 4.1e+20, "conduction_bottom_at": "near k = (0.39, 0, 0.22)", "distance_to_the_next_conduction_band_eV": 0.04, "hole_mass_mₑ": 0.44, "hole_masses_by_direction_mₑ": {"in the ab plane": 0.45, "along c": 0.4}, "hole_density_of_states_mass_mₑ": 2.0, "effective_density_of_valence_states_at_300_K_per_cm3": 7.1e+19, "valence_top_at": "Γ", "distance_to_the_next_valence_band_eV": 0.0}, "ground_state": {"method": "r²SCAN+rVV10", "program": "dft", "energy_above_hull_meV_per_atom": 92, "magnetic_order": "none"}, "notes_on_the_results": {"notes": ["The conduction band comes within 0.02 eV of its bottom at a point near k = (0.4, 0, 0) too.", "Electrons, whose edge lies at a point near k = (0.39, 0, 0.22): 1.56 mₑ in the ab plane and 6500 along c, with a harmonic mean of 2.34. Their band comes within 0.02 eV of that edge at a point near k = (0.4, 0, 0). Their density-of-states mass, with all bands and valleys, is 6.47 mₑ. At the edge's own wavevector, the next band lies 0.06 eV higher. Among the states within 0.1 eV of the edge, that vertical distance falls to about 0.04 eV.", "Four bands meet at the valence top, to within 5 meV.", "The gap of these bands, 0.24 eV, is well under HSE06's with spin–orbit coupling, 0.42, so their edges may be other states than the real ones, or have other shapes.", "The remaining notes are on the crystal's structure and ground state.", "The crystal's relaxation began in space group Amm2 with 12 atoms in the primitive cell, and ended within 0.03 Å of the higher symmetry of space group P-6m2.", "The crystal lies 92 meV per atom above another structure of this formula, one from the Materials Project in space group P-3m1.", "In r²SCAN+rVV10, a gap as narrow as this crystal's is often half the real one, or less."], "on_the_method": {"known_error": "These bands' gap is far from HSE06's, which our tests don't cover, and a light band's mass can then be off by a factor of two or more."}}, "run_times": {"this_property": ["r²SCAN+rVV10 single point with band energies, 6 runs (12 atoms, 84 k-points): from 14 s (bands at 58 k-points) to 53 s (bands at 320 k-points) on 16 vCPUs (AMD EPYC), summing to 4.0 min.", "r²SCAN+rVV10 single point with band energies (12 atoms, 84 k-points, bands at 1 k-point): 20 s on 4 vCPUs (AMD EPYC).", "BoltzTraP2, band interpolation and Boltzmann transport (12 atoms, 10 bands, 793 irreducible k-points): 23 s on 4 vCPUs (AMD EPYC).", "Together these used 66 vCPU-minutes."]}}